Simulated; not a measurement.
{"formula": "Sb2Te3", "space_group": "R-3m", "property": "a dopant's or impurity's charge states, levels and formation energy", "of": {"defect": "Br on Te's site", "site": ["Te", "3a", 0, 0, 0]}, "series": ["Guests on Te's site in Sb2Te3 (R-3m)", "Br on Te's site in different crystals"], "results": {"r²SCAN+rVV10": {"method": {"name": "r²SCAN+rVV10 supercell at one k-point, searched from several starting structures in PBEsol, corrected for its size, and set against HSE06's band edges, with the energies of the states that are stable or nearly so from a larger supercell of 95 atoms at four k-points", "program": "VASP 6.6.1 for the supercells and the alignment of the band edges, and our DFT code for the host's permittivities, gap in HSE06 and competing phases, with our own scripts for the search, the relaxations and the size correction", "known_error": "As it's run here, 16 levels of single donors were 0.12 eV from measured ones on average, or 39% of their mean depth. It gave no value for 4 more, which may be the harder ones. For impurities of all sorts it missed our pass mark in Ge, since it lacked over a fifth of the levels and it often mistook the change from one guest to another: 29 levels were 24% of the gap off on average, and mostly too high. The tests of the method as it's run here weren't blind: the calculation, and our rules for which values count, were refined after results on those cases had been seen, though nothing was fitted to them. With earlier builds and no larger supercell, a blind test missed our pass mark on 20 donors, whose depths were 0.15 eV from measured ones on average (75% of the mean depth). Formation energies were checked only for 8 interstitial 3d metals in Si, and were 0.43 eV (16%) from measured ones on average, and mostly too low.", "formation_energies": "They are VASP's, all lowered by 0.01 eV, which is our DFT code's difference from it on single points at a charge of +1, each with its own elements. That is because VASP's PAW files here are lighter."}, "values": {"host_band_gap_in_HSE06_eV": 0.43, "stable_charges": [1, 0], "transition_levels": [{"charges": "+1/0", "rests_on": "a hydrogen-like model with r²SCAN's band mass", "above_valence_band_eV": 0.43, "below_conduction_band_eV": 0.0, "kind": "shallow donor"}], "formation_energy_with_fermi_level_at_valence_band_top_eV": {"+1": 0.27, "0": 0.7, "-1": 1.41}, "formation_energy_with_fermi_level_in_mid_gap_eV": 0.48, "growth_for_these_energies": {"favours_the_defect": "most", "chemical_potentials_from_elements_at_0_K_eV": {"Br": -1.08, "Te": -0.22}, "in_equilibrium_with": ["Br₂ gas at 1000 K and 1 bar", "elemental Sb"]}}, "bader_charges": {"method": "Bader's partition of r²SCAN+rVV10's density in our DFT code, on VASP's structures and spins, in units of e. They are usually much smaller than formal charges.", "by_the_cell's_charge": {"+1": {"guest": -0.58, "atom_that_it_replaces": -0.5, "nearest_neighbours": [{"element": "Sb", "count": 6, "mean_charge": 0.64, "in_the_perfect_crystal": 0.59}]}}}, "second_code": {"method": "Our DFT code repeated the stable states in r²SCAN+rVV10 as single points on VASP's structures and spins, with its own PAW files and its own energies of the elements. It then searched each for a lower electronic state, with the spin free and the atoms held. The structures, the band edges, any change in a larger supercell and any hydrogen-like estimate are taken from the first calculation, so those aren't checked.", "formation_energy_from_the_elements_in_mid_gap": {"VASP_eV": -0.36, "dft_eV": -0.38, "difference_as_percent": -3.9}, "search_by_charge": {"+1": "It found no state more than 0.05 eV lower."}}}, "HSE06": {"method": {"name": "HSE06 supercell at one k-point, with the atoms relaxed from where r²SCAN+rVV10 left them after a search in PBEsol, and corrected for its size, with r²SCAN+rVV10's changes of energy in a larger supercell of 95 atoms at four k-points", "program": "Our DFT code, after the semilocal runs in VASP 6.6.1, with our own scripts for the search, the relaxations and the size correction", "known_error": "As it's run here, 19 levels of single donors were 0.10 eV from measured ones on average, or 32% of their mean depth. It gave no value for 1 more, which may be the harder ones. For impurities of all sorts it missed our pass mark in Ge, since it lacked over a fifth of the levels and it often mistook the change from one guest to another: 30 levels were 24% of the gap off on average, and mostly too high. The tests of the method as it's run here weren't blind: the calculation, and our rules for which values count, were refined after results on those cases had been seen, though nothing was fitted to them. With an earlier build of VASP, no larger supercell and the atoms held, a blind test missed our pass mark on 20 donors, whose depths were 0.13 eV from measured ones on average (59% of the mean depth)."}, "values": {"host_band_gap_eV": 0.47, "stable_charges": [1, 0], "transition_levels": [{"charges": "+1/0", "rests_on": "a hydrogen-like model with r²SCAN's band mass", "above_valence_band_eV": 0.47, "below_conduction_band_eV": 0.0, "kind": "shallow donor"}]}}, "DD-RSH-CAM": {"method": {"name": "DD-RSH-CAM supercell at one k-point, with the atoms relaxed from where r²SCAN+rVV10 left them after a search in PBEsol, and corrected for its size, with r²SCAN+rVV10's changes of energy in a larger supercell of 95 atoms at four k-points", "program": "Our DFT code, after the semilocal runs in VASP 6.6.1, with our own scripts for the search, the relaxations and the size correction", "known_error": "As it's run here, 20 levels of single donors were 0.15 eV from measured ones on average, or 50% of their mean depth, and mostly too deep. For impurities of all sorts it missed our pass mark in Ge, since it lacked over a fifth of the levels and it often mistook the change from one guest to another: 30 levels were 23% of the gap off on average, and mostly too high. The tests of the method as it's run here weren't blind: the calculation, and our rules for which values count, were refined after results on those cases had been seen, though nothing was fitted to them. With an earlier build of VASP, no larger supercell and the atoms held, a blind test missed our pass mark on 17 donors, whose depths were 0.19 eV from measured ones on average (79% of the mean depth)."}, "values": {"host_band_gap_eV": 0.28, "stable_charges": [1, 0], "transition_levels": [{"charges": "+1/0", "rests_on": "a hydrogen-like model with r²SCAN's band mass", "above_valence_band_eV": 0.28, "below_conduction_band_eV": 0.0, "kind": "shallow donor"}]}}}, "agreement": "The functionals r²SCAN+rVV10, HSE06 and DD-RSH-CAM agree that this defect can turn positive (a donor level), and that it is stable at a charge of +1 and 0. A level counts here however deep it is, and needn't dope the crystal. The one level that can be compared is (+1/0): r²SCAN+rVV10, HSE06 and DD-RSH-CAM make it shallow by the same hydrogen-like model, and differ by under 1% of the gap. These results aren't independent: the hybrids start from r²SCAN+rVV10's structures and spins, or from each other's, and try no other charge, and r²SCAN+rVV10 takes HSE06's band edges.", "formation_energy_from_the_elements_in_mid_gap": {"about": "The guest comes from its element at 0 K, and any atom that it replaces returns to its own, so no compound limits their chemical potentials. The Fermi level is in the middle of HSE06's gap, and each method has its own lowest charge there. The elements have r²SCAN's structures and magnetic orders in each method, but for weak moments and moves worth under 0.05 eV, and any change that r²SCAN found in a larger supercell is added in each. Unless it's noted otherwise, the r²SCAN and rev-vdW-DF2 values are VASP's, shifted by our DFT code's difference from it on single points in r²SCAN. The HSE06 value comes from the same code and supercells as its levels, with no dispersion forces. The rev-vdW-DF2 value comes from single points in VASP on r²SCAN's structures and spins, at each charge within 0.5 eV of the lowest in r²SCAN. HSE06's and rev-vdW-DF2's formation energies haven't been checked against measurements.", "r²SCAN+rVV10": {"program": "VASP, shifted towards our DFT code", "charge": 1, "energy_eV": -0.38}, "HSE06": {"program": "our DFT code", "charge": 1, "energy_eV": -0.37, "by_charge_with_fermi_level_at_valence_band_top_eV": {"+1": -0.61}}, "rev-vdW-DF2": {"program": "VASP, shifted towards our DFT code", "charge": 1, "energy_eV": -0.34}, "agreement": {"on_the_sign": "they agree", "spread_eV": 0.04, "spread_as_percent_of_the_mean_size": 11}}, "explaining_quantities": {"about": "These are for the first supercell, and the charges that came out stable, except those whose energy is only an estimate. Each functional relaxes from the last one's structure, and stops once it's predicted to gain under 8 meV more (16 in r²SCAN, after its first step), so distances may be a few hundredths of an Å off its own minimum, or still the last one's. One k-point can split bonds that should be equal, by as much as 6% for a soft centre in a narrow gap, and so a splitting of that size doesn't show a real distortion. A guest's move off its site may be false too. Orbitals are Kohn–Sham ones at the supercell's one k-point, which misses the band edges, and count from that functional's own valence-band top with no correction for the cell's charge, so they aren't transition levels. The nearest atoms needn't all be bonded.", "host_band_edges_on_r²SCAN+rVV10's_structure_with_the_mean_potentials_aligned": {"r²SCAN+rVV10": {"valence_band_top_eV": 0.0, "conduction_band_bottom_eV": 0.26}, "HSE06": {"valence_band_top_eV": -0.16, "conduction_band_bottom_eV": 0.27}}, "host_static_permittivity_in_r²SCAN_principal_values": [32.1, 232.4, 232.4], "r²SCAN+rVV10": {"moments_and_shares": "within VASP's atomic spheres", "nearest_atoms_of_the_replaced_atom_Å": {"Sb": [3.16, 3.16, 3.17, 3.17, 3.17, 3.17]}, "by_charge": {"+1": {"no_atom_moved_in_this_functional": true, "nearest_atoms_Å": {"Sb": [3.23, 3.24, 3.24, 3.24, 3.28, 3.29]}, "guest_off_its_site_Å": 0.01, "largest_move_of_a_host_atom_Å": 0.14, "the_cell's_moment_μB": 0, "highest_filled_orbital": {"eV": -0.29, "percent_on_the_guest": 1}, "lowest_empty_orbital": {"eV": 0.36, "percent_on_the_guest": 1}}}}, "HSE06": {"moments_and_shares": "Hirshfeld's and Voronoi's, in our DFT code", "nearest_atoms_of_the_replaced_atom_Å": {"Sb": [3.15, 3.15, 3.16, 3.16, 3.16, 3.16]}, "by_charge": {"+1": {"nearest_atoms_Å": {"Sb": [3.23, 3.24, 3.24, 3.24, 3.27, 3.28]}, "guest_off_its_site_Å": 0.01, "largest_move_of_a_host_atom_Å": 0.14, "the_cell's_moment_μB": 0, "highest_filled_orbital": {"eV": -0.27, "percent_on_the_guest": 1}, "lowest_empty_orbital": {"eV": 0.63, "percent_on_the_guest": 1}}}}, "DD-RSH-CAM": {"moments_and_shares": "Hirshfeld's and Voronoi's, in our DFT code", "nearest_atoms_of_the_replaced_atom_Å": {"Sb": [3.16, 3.16, 3.17, 3.17, 3.17, 3.17]}, "by_charge": {"+1": {"nearest_atoms_Å": {"Sb": [3.24, 3.24, 3.24, 3.25, 3.28, 3.29]}, "guest_off_its_site_Å": 0.0, "largest_move_of_a_host_atom_Å": 0.14, "the_cell's_moment_μB": 0, "highest_filled_orbital": {"eV": -0.28, "percent_on_the_guest": 1}, "lowest_empty_orbital": {"eV": 0.46, "percent_on_the_guest": 1}}}}}, "structure": {"host": {"relaxed_in": "r²SCAN+rVV10", "relaxed_by": "our DFT code", "cell": {"a": 4.286, "c": 30.922}, "sites": [["Sb", "6c", 0, 0, 0.3973], ["Te", "3a", 0, 0, 0], ["Te", "6c", 0, 0, 0.2145]], "starting_structure": "a measured one from the Crystallography Open Database"}, "defect_in_r²SCAN+rVV10": {"supercell_vectors_Å": [[10.716, -3.712, 0.0], [-4.286, 2.475, -10.307], [0.0, 14.849, 0.0]], "the_16_nearest_atoms_from_the_guest_by_charge_Å": {"+1": [["Sb", 2.17, 1.27, -2.02], ["Sb", -2.17, -1.27, 2.04], ["Sb", -2.18, 1.26, -2.04], ["Sb", 2.18, -1.25, 2.05], ["Sb", 0.01, -2.53, -2.08], ["Sb", 0.0, 2.54, 2.1], ["Te", -2.13, -3.69, 0.01], ["Te", 2.13, 3.7, 0.0], ["Te", 2.14, -3.7, 0.01], ["Te", 4.28, 0.0, 0.01], ["Te", -4.28, 0.01, 0.0], ["Te", -2.14, 3.7, 0.0], ["Te", 0.02, 2.48, -3.69], ["Te", -0.02, -2.47, 3.7], ["Te", -2.13, -1.27, -3.71], ["Te", 2.13, 1.27, 3.72]]}}}, "notes": {"on all the methods": ["Charges from +1 to −1 were calculated, in a supercell of 50 atoms whose images lie 11.3 Å apart. There, at one mean-value k-point, away from Γ, VASP relaxed 39 defect structures with PBEsol, and then, with r²SCAN+rVV10, the best at each charge that the defect held. A relaxation stops, often at its first step in the second functional, once it is predicted to gain under 4 meV more in the first or 8 meV in the second (16 after its first step), and that gain is counted. One that runs out of steps may have up to 50 meV left. The size correction (after Kumagai and Oba) uses a static permittivity of 32 to over 200 by axis. Across a direct gap of only 0.29 eV that permittivity may be too large, and so the correction too small. It may also be unconverged. Of the structures in PBEsol, 16 began from random distortions on the reported site, at charges of +1 and −1, and twelve of these came to no usable end. Where PBEsol left other forms near the best there, the lowest few were relaxed in r²SCAN+rVV10 too. That stage found no clearly lower state that is counted. Each of two sites of Te had its own search through the charges. The numbers here are for the site Te1, on which the defect costs least in r²SCAN+rVV10, to within 0.05 eV, at a charge of +1.", "At a charge of −1 the extra electrons spread widely from each of the search's usual starting structures that settled in PBEsol, whose conduction band lies too low. So four distorted starting structures were relaxed again at a k-point where that band lies 0.31 eV higher. The lowest structure that kept those electrons localised was relaxed in r²SCAN+rVV10 at the usual k-point, and kept them there too.", "The levels on the other site are only for information, and are from r²SCAN+rVV10's energies in the first supercell, counted from HSE06's valence-band top. On Te2 it costs 0.10 eV more in mid-gap, and has (+1/0) shallow, under 0.01 eV from the conduction-band bottom by a hydrogen-like model.", "Only the nearest neighbours are listed, so longer bonds may be left out.", "An element's sites are numbered in the order in which the structure lists them.", "Every value leaves out spin–orbit coupling, which in r²SCAN+rVV10 narrows the host's gap by 0.16 eV (59%).", "The host was relaxed with its symmetry kept. On a coarser k-mesh that both codes took, VASP's gap with the supercell's PAW files differs from our DFT code's in HSE06 by −0.080 eV (−18.4%), and in DD-RSH-CAM by −0.078 eV (−27.9%). The conduction-band bottom is set by our DFT code's gap, so depths below it from VASP's cells would change by as much against VASP's own.", "DD-RSH-CAM's share of exact exchange comes from the electronic permittivity in r²SCAN, and wasn't made self-consistent. Fitted to the screening in the random-phase approximation on r²SCAN's bands, its inverse range is 1.18 Å⁻¹.", "Spin–orbit coupling closes the host's gap in r²SCAN, or nearly does, and may invert its bands, so that gap's change may understate how far the edges move.", "The search can still miss a lower structure. In 91 settled defects of a random sample, twelve further random starting structures at each charge that they held lowered the least energy at some Fermi level by over 0.1 eV in 11, in r²SCAN's first supercell. The median of those falls was 0.4 eV (17% of the gap), and the largest 1.9 eV. Counting unstable charges too, 27 of 424 states fell by over 0.1 eV. This record's values include no such further random structures.", "To scale any error here, 0.1 eV is 23% of this crystal's gap in HSE06. The tests and other runs of ours that the methods' notes cite mostly used earlier builds of the programs."], "on r²SCAN+rVV10": ["Aligned by the mean electrostatic potential, HSE06's valence-band top lies 0.16 eV below r²SCAN+rVV10's, and its conduction-band bottom 0.02 eV above r²SCAN+rVV10's, whose gap is 0.26 eV with the supercell's settings. Unless it is said below, a deep level stays put while those edges move, so its depth changes by that edge's shift.", "With r²SCAN+rVV10, VASP also relaxed the states that are stable or nearly so in a larger supercell, of 95 atoms whose images lie 14.9 Å apart, and corrected them likewise. That changed their energies by −0.01 eV at +1 and +0.10 eV at −1. In that cell they and the perfect crystal were last relaxed with four k-points in place of one, which by itself changed their energies by up to 0.09 eV. The results include those changes, while the structures are the first cell's. Any other charge takes the change of the nearest one that was repeated. Counting from the valence-band top, the first cell alone gave (+1/0) shallow, under 0.01 eV from the conduction-band bottom by a hydrogen-like model.", "The level (+1/0) is shallow: no deeper state of its electron was found by a search that began in PBEsol, and a hydrogen-like model with a calculated band mass of 0.28 free-electron masses binds it by under 0.01 eV. No negative state was found to be stable in the gap (though the crossing (+1/−1) lies only 0.14 eV inside the conduction band).", "At a charge of +1, it has 6 Sb at 3.23 to 3.29 Å, where Te had 6 Sb at 3.17 Å.", "At a charge of −1 it or the atoms near it can rearrange, but the best such structure that was found misses being stable by 0.28 eV where it comes nearest: it has 6 Sb at 2.98 to 3.47 Å, where Te had 6 Sb at 3.17 Å, and lies 0.6 Å off the site, and 2 Sb atoms have moved 0.6 to 0.7 Å off their sites.", "Br₂ is taken as no richer than at 1000 K and 1 bar, and all else is at 0 K.", "The chemical potentials rest on energies at 0 K in r²SCAN+rVV10, by our DFT code, of the elements, the host and any competing phases, each relaxed within its symmetry and searched for lower magnetic states in small cells. Those phases were picked from lists of known and predicted crystals by earlier calculations and learned potentials' estimates, so one may have been missed. Unmeasured cells that seem to be only the host with a little of the guest weren't counted."], "on HSE06": ["Our DFT code then relaxed the perfect cell and three of the defect's structures in HSE06, on the same lattice but without dispersion forces. The perfect cell's atoms moved by up to 0.03 Å, which gained 0.04 eV, and the defect's structures were given the same moves beforehand. The valence-band top and the gap of 0.47 eV are HSE06's by our DFT code for the crystal's own cell, whose atoms were relaxed likewise, but on a k-mesh and with its symmetry kept. That widened the gap by 0.04 eV.", "At each structure's end our DFT code searched for a lower electronic state, with the net spin free. The atoms were held in that search, so it can miss a state that is lower only once they have moved. For the states that count it found none more than 0.03 eV lower.", "With r²SCAN+rVV10, VASP also relaxed the states that are stable or nearly so in a larger supercell, of 95 atoms whose images lie 14.9 Å apart, and corrected them likewise. That changed their energies by −0.01 eV at +1 and +0.10 eV at −1. In that cell they and the perfect crystal were last relaxed with four k-points in place of one, which by itself changed their energies by up to 0.09 eV. HSE06 wasn't run in that cell, and its energies at those charges are given the same changes. Any other charge takes the change of the nearest one that was repeated.", "As the Fermi level rises through the gap, the defect's charge goes from +1 to 0. (+1/0) is shallow: no deeper state of its electron was found, and a hydrogen-like model with a calculated band mass of 0.28 free-electron masses binds it by under 0.01 eV. No negative state was found to be stable in the gap (though the crossing (+1/−1) lies only 0.10 eV inside the conduction band).", "Counting from the valence-band top, the study from r²SCAN+rVV10's energies, in HSE06's gap of 0.43 eV on r²SCAN's structure, has (+1/0) shallow, under 0.01 eV from the conduction-band bottom by a hydrogen-like model.", "At a charge of +1, it has 6 Sb at 3.23 to 3.28 Å, where Te had 6 Sb at 3.16 Å.", "At a charge of −1 it can rearrange, but the best such structure that was found misses being stable by 0.19 eV where it comes nearest: it has 6 Sb at 2.98 to 3.53 Å, where Te had 6 Sb at 3.16 Å, and lies 0.6 Å off the site, and 2 Sb atoms have moved 0.7 to 0.8 Å off their sites.", "In HSE06 some of the charge is in a band at a charge of 0, so that state is left out.", "The defect's own relaxation in HSE06 gained 0.01 eV at +1 and 0.05 eV at −1.", "These further numbers aren't settled. A state at a charge of 0 isn't counted, since some of the charge is in a band. If it is counted, then by HSE06's own states, at +1, 0 and −1, (+1/0) lies 0.12 eV inside the conduction band. The energy of so spread an electron depends on the cell. At its one k-point, the perfect crystal's lowest empty level lies 0.14 eV above the conduction-band bottom, and the electron gains up to 0.08 eV by exchange with itself.", "A shallow level's depth isn't the hybrid's own, since the model takes the mass and permittivity that the study in r²SCAN used."], "on DD-RSH-CAM": ["Our DFT code then relaxed the perfect cell and three of the defect's structures in DD-RSH-CAM, on the same lattice but without dispersion forces. The perfect cell's atoms moved by up to 0.01 Å, which gained 0.00 eV, and the defect's structures were given the same moves beforehand. The valence-band top and the gap of 0.28 eV are DD-RSH-CAM's by our DFT code for the crystal's own cell, whose atoms were relaxed likewise, but on a k-mesh and with its symmetry kept. That hardly changed the gap. DD-RSH-CAM's share of exact exchange falls from 100% at short range to 3% at long range, which is the inverse of the crystal's electronic permittivity, and is half way between at 0.4 Å.", "At each structure's end our DFT code searched for a lower electronic state, with the net spin free. The atoms were held in that search, so it can miss a state that is lower only once they have moved. For the states that count it found none more than 0.03 eV lower.", "With r²SCAN+rVV10, VASP also relaxed the states that are stable or nearly so in a larger supercell, of 95 atoms whose images lie 14.9 Å apart, and corrected them likewise. That changed their energies by −0.01 eV at +1 and +0.10 eV at −1. In that cell they and the perfect crystal were last relaxed with four k-points in place of one, which by itself changed their energies by up to 0.09 eV. DD-RSH-CAM wasn't run in that cell, and its energies at those charges are given the same changes. Any other charge takes the change of the nearest one that was repeated.", "As the Fermi level rises through the gap, the defect's charge goes from +1 to 0. (+1/0) is shallow: no deeper state of its electron was found, and a hydrogen-like model with a calculated band mass of 0.28 free-electron masses binds it by under 0.01 eV. No negative state was found to be stable in the gap (though the crossing (+1/−1) lies only 0.18 eV inside the conduction band).", "Counting from the valence-band top, the study from r²SCAN+rVV10's energies, in HSE06's gap of 0.4 eV, has (+1/0) shallow, under 0.01 eV from the conduction-band bottom by a hydrogen-like model.", "At a charge of +1, it has 6 Sb at 3.24 to 3.29 Å, where Te had 6 Sb at 3.17 Å.", "At a charge of −1 it can rearrange, but the best such structure that was found misses being stable by 0.36 eV where it comes nearest: it has 6 Sb at 2.98 to 3.49 Å, where Te had 6 Sb at 3.17 Å, and lies 0.6 Å off the site, and 2 Sb atoms have moved 0.6 to 0.7 Å off their sites.", "In DD-RSH-CAM some of the charge is in a band at a charge of 0, so that state is left out.", "The defect's own relaxation in DD-RSH-CAM gained 0.01 eV at +1 and 0.03 eV at −1.", "These further numbers aren't settled. A state at a charge of 0 isn't counted, since some of the charge is in a band. If it is counted, then by DD-RSH-CAM's own states, at +1, 0 and −1, (+1/0) lies 0.16 eV inside the conduction band. The energy of so spread an electron depends on the cell. At its one k-point, the perfect crystal's lowest empty level lies 0.15 eV above the conduction-band bottom, and the electron gains up to 0.05 eV by exchange with itself.", "A shallow level's depth isn't the hybrid's own, since the model takes the mass and permittivity that the study in r²SCAN used."]}, "run_times": ["HSE06 single point, with a search for lower states, in our DFT code (50 atoms): 193 s on 8 vCPUs (AMD EPYC).", "HSE06 relaxation, with a search for lower states, in our DFT code, 4 runs (50 atoms): 161 to 1,143 s each on 8 vCPUs (AMD EPYC, Intel Xeon).", "HSE06 band edges of the host in our DFT code (5 atoms): 8 s on 16 vCPUs (AMD EPYC).", "HSE06 relaxation of the host's own cell in our DFT code (5 atoms): 22 s on 8 vCPUs (Intel Xeon).", "HSE06 band edges of the host in our DFT code (5 atoms): 18 s on 8 vCPUs (Intel Xeon).", "DD-RSH-CAM single point, with a search for lower states, in our DFT code (50 atoms): 222 s on 8 vCPUs (AMD EPYC).", "DD-RSH-CAM relaxation, with a search for lower states, in our DFT code, 4 runs (50 atoms): 157 to 1,226 s each on 8 vCPUs (AMD EPYC, Intel Xeon).", "DD-RSH-CAM band edges of the host in our DFT code (5 atoms): 7 s on 16 vCPUs (AMD EPYC).", "DD-RSH-CAM relaxation of the host's own cell in our DFT code (5 atoms): 43 s on 8 vCPUs (Intel Xeon).", "DD-RSH-CAM band edges of the host in our DFT code (5 atoms): 16 s on 8 vCPUs (AMD EPYC).", "HSE06 single point of a reference in our DFT code, 2 runs (3 to 4 atoms): 9 to 22 s each on 8 vCPUs (AMD EPYC).", "r²SCAN+rVV10 single point, with a search for lower states, in our DFT code, 2 runs (50 atoms): 55 to 59 s each on 8 vCPUs (Intel Xeon).", "r²SCAN+rVV10 single point of a reference in our DFT code, 2 runs (3 to 4 atoms): 3 to 11 s each on 8 vCPUs (AMD EPYC, Intel Xeon)."]}